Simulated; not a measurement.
{"formula": "K2LiZn3F12", "space_group": "R-3m", "property": "relaxed structure and formation energy", "method": {"name": "r²SCAN", "program": "dft", "known_error": "On oxides and halides in our tests, it missed measured formation enthalpies by 0.07 eV per atom and volumes by 1% on average. Its competing phases and elements may have used any of our builds. Put on one zero, their energies agreed within 0.13 meV per atom in nine of ten, but about one magnetic run in fifty ended in another state."}, "notes": ["A learned potential took the relaxation's first steps, and DFT finished it. No distortion of lower symmetry was looked for, except any that an order of spins or orbitals brings, so the crystal may be unstable against one.", "The hull is built from a list of measured and predicted phases of these elements, in the same method. Most of those were relaxed by a learned potential and then loosely by DFT, which in a few left the potential's cell as it was.", "The states at the Fermi level are averaged over about 0.1 eV.", "A label such as F1 counts that element's sites, in the structure's order.", "The formation energy is relative to bcc K, bcc Li, hcp Zn and F₂ molecules.", "Our list of phases has no other structure of this formula, so none was compared.", "Without a U, r²SCAN can turn an insulating oxide or halide with moments into a metal.", "r²SCAN can give a metal moments that are too large, or that the real one lacks, and can choose the wrong order."], "structure": {"cell": {"a": 7.278, "c": 16.636}, "sites": [["K", "6c", 0, 0, 0.3623], ["Li", "3a", 0, 0, 0], ["Zn", "9d", 0.5, 0, 0.5], ["F", "18h", 0.1313, 0.8687, 0.1901], ["F", "18h", 0.1372, 0.8628, 0.9422]], "relaxed_in": "r²SCAN", "before_relaxation": {"source": "a calculated one from the Alexandria database", "space_group": "R-3m", "cell": {"a": 7.416, "c": 16.944}, "sites": [["K", "6c", 0, 0, 0.3659], ["Li", "3a", 0, 0, 0], ["Zn", "9d", 0.5, 0, 0.5], ["F", "18h", 0.1325, 0.8675, 0.1895], ["F", "18h", 0.1394, 0.8606, 0.9441]]}}, "values": {"formation_energy_eV_per_atom": -2.322, "energy_above_hull_meV_per_atom": 57, "cohesive_energy_eV_per_atom": 3.34, "band_gap_eV": 0.0, "states_at_fermi_level_per_eV_per_atom": 0.16, "unenhanced_sommerfeld_coefficient_mJ_per_K2_per_mol_of_atoms": 0.37, "density_g_per_cm3": 3.32, "volume_Å3_per_atom": 14.13, "magnetic_order": "ferromagnetic", "kind_of_order_is_decided_in_this_method": true, "net_moment_μB_per_formula_unit": 3.0, "dimensions_of_bonding": 3, "is_polar": false, "nearest_neighbours_Å": {"Zn–F": 1.85, "Li–F": 1.98, "K–F": 2.86}, "neighbours": {"K": "9 F (3 at 2.86, 3 at 3.18 and 3 at 3.31 Å) [9 more F at 3.69 to 3.70 Å]", "Li": "6 F at 1.98 Å [LiF₆ octahedron, angles 82 to 98°]", "Zn": "6 F (2 at 1.85 and 4 at 1.96 Å) [ZnF₆ octahedron, angles 86 to 94°]", "F1": "2 Zn at 1.96 Å (137° apart) and 2 K at 3.18 and 3.31 Å", "F2": "1 Zn at 1.85 Å, 1 Li at 1.98 Å and 1 K at 2.86 Å"}, "shortest_distances_of_other_pairs_Å": {"Li–Zn": 3.48, "Zn–Zn": 3.64, "K–Zn": 3.87}, "lowest_mixture_of_other_formulas": [{"formula": "K3Zn5F15", "space_group": "P4/mbm", "share_of_atoms": 0.697, "formation_energy_eV_per_atom": -2.546, "structure_is_by_analogy": true}, {"formula": "F2", "space_group": "C2/c", "share_of_atoms": 0.101, "formation_energy_eV_per_atom": -0.048, "structure_is_from": "the Materials Project"}, {"formula": "LiF", "space_group": "Fm-3m", "share_of_atoms": 0.101, "formation_energy_eV_per_atom": -3.171, "structure_is_from": "the Materials Project"}, {"formula": "K4LiZn3F12", "space_group": "Im-3m", "share_of_atoms": 0.101, "formation_energy_eV_per_atom": -2.773, "structure_is_from": "Alexandria"}], "energy_above_that_mixture_meV_per_atom": 57}, "notes_on_the_results": {"notes": ["Through its 6 F, Li shares corners with 6 Zn. Through its 6 F, Zn shares corners with 2 Li and 4 Zn (Zn–F–Zn 137°). That count leaves out K."]}, "run_times": {"relaxation_and_ground_state": ["The learned potential PET-MAD, first guess at the structure, which DFT may not use (18 atoms): 16 s on 4 vCPUs (AMD EPYC).", "r²SCAN single point, 6 runs (18 atoms): from 8 s (80 k-points, light settings) to 20 s (128 k-points, spin-polarised, light settings) on 4 vCPUs (Intel Xeon), summing to 88 s.", "r²SCAN single point, 9 runs (spin-polarised): from 7 s (36 atoms, 49 k-points, light settings) to 32 s (36 atoms, 242 k-points) on 16 vCPUs, summing to 2.5 min.", "r²SCAN relaxation (18 atoms, 175 k-points, spin-polarised, 6 steps): 15 s on 16 vCPUs (Intel Xeon).", "r²SCAN single point with band energies, 2 runs (18 atoms, 484 k-points, spin-polarised): 22 s (bands at 3 k-points) and 62 s (bands at 111 k-points) on 16 vCPUs (Intel Xeon).", "Together these used 74 vCPU-minutes."]}}